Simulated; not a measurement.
{"formula": "CaMgSiO4", "space_group": "Pnma", "property": "relaxed structure and ground state", "method": {"name": "BEEF-vdW", "program": "VASP 6.6.1", "in_general": "The crystal is relaxed with density functional theory in VASP, a plane-wave PAW code, using BEEF-vdW, a nonlocal van der Waals functional that was trained on molecules, solids and surfaces, with spin. DFT starts from a learned potential's guess (PET-MAD or PET-OMat) where that lies near the starting structure, and from the starting structure too where the guess goes far. A few collinear magnetic orders are tried wherever a moment survives, and the relaxation keeps the starting symmetry unless such an order lowers it. All this is at 0 K, for perfectly ordered crystals, without zero-point energy, spin–orbit coupling or a Hubbard U. VASP gives the energies, forces and stresses, and our own optimiser moves the atoms and the cell, with the stress corrected for the finite cutoff."}, "structure": {"cell": {"a": 11.24, "b": 6.447, "c": 4.882}, "sites": [["Ca", "4c", 0.2222, 0.25, 0.4789], ["Mg", "4a", 0, 0, 0], ["Si", "4c", 0.4183, 0.25, 0.91], ["O", "4c", 0.0504, 0.25, 0.7475], ["O", "4c", 0.4222, 0.25, 0.2437], ["O", "8d", 0.1475, 0.5456, 0.2718]], "relaxed_in": "BEEF-vdW", "starting_structure": "a measured one from the Crystallography Open Database", "before_relaxation": {"space_group": "Pnma", "cell": {"a": 11.11, "b": 6.389, "c": 4.828}, "sites": [["Ca", "4c", 0.2232, 0.25, 0.4775], ["Mg", "4a", 0, 0, 0], ["Si", "4c", 0.4184, 0.25, 0.911], ["O", "4c", 0.051, 0.25, 0.746], ["O", "4c", 0.4223, 0.25, 0.2457], ["O", "8d", 0.1475, 0.5457, 0.2733]]}}, "values": {"volume_Å3_per_atom": 12.63, "density_g_per_cm3": 2.94, "formation_energy_eV_per_atom": -3.011, "band_gap_eV": 4.82, "least_direct_gap_eV": 4.82, "magnetic_order": "none"}, "measured": ["Measured at an unlisted temperature: a = 11.110 Å, b = 6.389 Å and c = 4.828 Å (Pilati et al., Acta Crystallographica B, 1995; COD 2101344). The relaxed volume is 3.2% larger. In the measured cell, the relaxed fractional coordinates put every atom within 0.02 Å of its measured place."], "notes_on_the_results": {"notes": ["Relaxed CaMgSiO₄: space group Pnma, 28 atoms in the primitive cell, 12.63 Å³ per atom, 2.94 g/cm³", "Neighbours: Ca has 6 O at 2.32 to 2.52 Å [CaO₆ octahedron, angles 66 to 111°]. Mg has 6 O (2 at 2.11, 2 at 2.14 and 2 at 2.22 Å) [MgO₆ octahedron, angles 75 to 105°]. Si has 4 O (1 at 1.63, 2 at 1.65 and 1 at 1.67 Å) [SiO₄ tetrahedron, angles 102 to 116°]. O1 has 1 Si at 1.67 Å, 2 Mg at 2.11 Å and 1 Ca at 2.33 Å. O2 has 1 Si at 1.63 Å, 2 Mg at 2.22 Å and 1 Ca at 2.52 Å. O3 has 1 Si at 1.65 Å, 1 Mg at 2.14 Å and 2 Ca at 2.32 and 2.43 Å. The shortest Mg–Si distance is 2.73 Å, Ca–Si 3.05 Å, Mg–Mg 3.22 Å, Ca–Mg 3.52 Å and Si–Si 3.81 Å.", "Formation energy: −3.011 eV per atom, from fcc Ca (space group Fm-3m), hcp Mg (space group P6_3/mmc), Si (space group Fd-3m) and O₂ molecules.", "Magnetism: no moments survive from a start with parallel spins.", "Band gap (BEEF-vdW): 4.82 eV, direct, at Γ."]}, "run_times": {"this_calculation": ["VASP, BEEF-vdW single point, 2 runs (28 atoms): 92 s (18 k-points, spin-polarised, light settings) and 2.2 min (60 k-points) on 32 vCPUs (AMD EPYC).", "The learned potential PET-OMat, finite-difference Hessian to precondition DFT's relaxation (28 atoms): 14 s on 4 vCPUs (AMD EPYC).", "VASP, BEEF-vdW relaxation (28 atoms, 18 k-points, 3 steps): 3.1 min on 32 vCPUs (AMD EPYC).", "VASP, BEEF-vdW single point with band energies (28 atoms, 24 k-points, bands at 70 k-points): 6.3 min on 32 vCPUs (AMD EPYC).", "Together these used 7.0 vCPU-hours."]}}